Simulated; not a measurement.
{"formula": "InBr", "space_group": "Cmcm", "property": "formation and cohesive energy", "units": {"formation energy": "eV per atom", "cohesive energy": "eV per atom"}, "notes": ["The measured volume is a single paper's, mostly at room temperature, and other papers' can differ from it by 1 or 2%.", "These energies are for 0 K, without zero-point motion, and without spin–orbit coupling unless their method names it.", "The starting structure is a measured one from the Crystallography Open Database, with 4 atoms in the primitive cell.", "A method without structure_from relaxed the crystal itself. Its time sums all of its runs on this crystal, with any search of magnetic orders. A method with structure_from starts from that ground state, whose runs its time leaves out, and so does one with relaxed_again_from, which then relaxes the crystal by its own method. Runs on elements and free atoms, which many crystals share, are mostly left out too. Machines differ, so like runs' times can differ severalfold. K-points are counted before symmetry."], "caution": "Some of these results are doubtful; see the notes after them.", "calculated": {"learned potentials": [{"method": "MACE-MPA-0 (a learned potential that was trained on PBE), at its own relaxed structure and not DFT's", "program": "UPET 0.3.1; MACE 0.3.16; ASE 3.30", "values": {"formation energy": -0.684}, "vCPU_hours": 0.5, "longest_run": "The learned potentials MACE-MPA-0, PET-MAD, PET-OMat and PET-OMATPES, relaxation in each (96 atoms): 2.2 min on 4 vCPUs (Intel Xeon)", "time_is_shared_with": ["PET-MAD", "PET-OMATPES", "PET-OMat"]}, {"method": "PET-MAD (a learned potential that was trained on r²SCAN), at its own relaxed structure and not DFT's", "program": "UPET 0.3.1; MACE 0.3.16; ASE 3.30", "values": {"formation energy": -0.765}, "vCPU_hours": 0.5, "longest_run": "The learned potentials MACE-MPA-0, PET-MAD, PET-OMat and PET-OMATPES, relaxation in each (96 atoms): 2.2 min on 4 vCPUs (Intel Xeon)", "time_is_shared_with": ["PET-OMATPES", "PET-OMat", "MACE-MPA-0"]}, {"method": "PET-OMat (a learned potential that was trained on PBE), at its own relaxed structure and not DFT's", "program": "UPET 0.3.1; MACE 0.3.16; ASE 3.30", "values": {"formation energy": -0.697}, "vCPU_hours": 0.5, "longest_run": "The learned potentials MACE-MPA-0, PET-MAD, PET-OMat and PET-OMATPES, relaxation in each (96 atoms): 2.2 min on 4 vCPUs (Intel Xeon)", "time_is_shared_with": ["PET-MAD", "PET-OMATPES", "MACE-MPA-0"]}, {"method": "PET-OMATPES (a learned potential that was trained on r²SCAN), at its own relaxed structure and not DFT's", "program": "UPET 0.3.1; MACE 0.3.16; ASE 3.30", "values": {"formation energy": -0.772}, "vCPU_hours": 0.5, "longest_run": "The learned potentials MACE-MPA-0, PET-MAD, PET-OMat and PET-OMATPES, relaxation in each (96 atoms): 2.2 min on 4 vCPUs (Intel Xeon)", "time_is_shared_with": ["PET-MAD", "PET-OMat", "MACE-MPA-0"]}], "the local density approximation": [{"method": "LDA", "program": "our DFT code", "notes": ["Its PAW files were made for PBE, and in tests two programs' LDA formation energies typically differed by 0.01 eV per atom, and by 0.02 in oxides."], "values": {"formation energy": -0.612}, "volume_above_measured_percent": -12.5, "vCPU_hours": 0.076, "longest_run": "Our DFT code, LDA relaxation (4 atoms, 420 k-points, 7 steps): 29 s on 4 vCPUs (Intel Xeon)"}], "GGAs": [{"method": "AM05", "program": "VASP 6.6.1", "values": {"formation energy": -0.6}, "volume_above_measured_percent": -3.3}, {"method": "BLYP", "program": "our DFT code", "caution": "Some of these results are doubtful; see the notes after them.", "values": {"formation energy": -0.867}, "volume_above_measured_percent": 110.4, "vCPU_hours": 0.17, "longest_run": "Our DFT code, BLYP relaxation, unconverged (4 atoms, 64 k-points, 30 steps): 66 s on 4 vCPUs (Intel Xeon)"}, {"method": "PBE", "program": "VASP 6.6.1", "values": {"formation energy": -0.685}, "volume_above_measured_percent": 4.5}, {"method": "PBE", "program": "our DFT code", "values": {"formation energy": -0.687}, "volume_above_measured_percent": 4.7, "vCPU_hours": 0.036, "longest_run": "Our DFT code, PBE relaxation (4 atoms, 64 k-points, 10 steps): 12 s on 4 vCPUs (Intel Xeon)"}, {"method": "PBEsol", "program": "our DFT code", "values": {"formation energy": -0.621}, "volume_above_measured_percent": -7.4, "vCPU_hours": 0.059, "longest_run": "Our DFT code, PBEsol relaxation (4 atoms, 288 k-points, 7 steps): 26 s on 4 vCPUs (Intel Xeon)"}, {"method": "PBEsol", "program": "VASP 6.6.1", "values": {"formation energy": -0.62}, "volume_above_measured_percent": -7.5}, {"method": "revPBE", "program": "our DFT code", "caution": "Some of these results are doubtful; see the notes after them.", "values": {"formation energy": -0.706}, "volume_above_measured_percent": 67.9, "vCPU_hours": 0.067, "longest_run": "Our DFT code, revPBE relaxation, unconverged (4 atoms, 64 k-points, 30 steps): 32 s on 4 vCPUs (AMD EPYC)"}, {"method": "RPBE", "program": "our DFT code", "caution": "Some of these results are doubtful; see the notes after them.", "values": {"formation energy": -0.725}, "volume_above_measured_percent": 55.7, "vCPU_hours": 0.07, "longest_run": "Our DFT code, RPBE relaxation (4 atoms, 64 k-points, 28 steps): 29 s on 4 vCPUs (AMD EPYC)"}], "GGAs with dispersion forces": [{"method": "BEEF-vdW", "program": "VASP 6.6.1", "values": {"formation energy": -0.778}, "volume_above_measured_percent": 13.6}, {"method": "optB86b-vdW", "program": "VASP 6.6.1", "values": {"formation energy": -0.696}, "volume_above_measured_percent": -2.9}, {"method": "optB88-vdW", "program": "VASP 6.6.1", "values": {"formation energy": -0.753}, "volume_above_measured_percent": 0.4}, {"method": "PBE+D3", "program": "our DFT code", "values": {"formation energy": -0.667}, "volume_above_measured_percent": -3.4, "vCPU_hours": 0.049, "longest_run": "Our DFT code, PBE+D3 relaxation (4 atoms, 288 k-points, 8 steps): 26 s on 4 vCPUs (Intel Xeon)"}, {"method": "rev-vdW-DF2", "program": "VASP 6.6.1", "values": {"formation energy": -0.708}, "volume_above_measured_percent": -1.6}, {"method": "revPBE+D3", "program": "our DFT code", "values": {"formation energy": -0.668}, "volume_above_measured_percent": -3.4, "vCPU_hours": 0.059, "longest_run": "Our DFT code, revPBE+D3 relaxation (4 atoms, 288 k-points, 7 steps): 27 s on 4 vCPUs (Intel Xeon)"}, {"method": "rVV10", "program": "VASP 6.6.1", "values": {"formation energy": -0.741}, "volume_above_measured_percent": 1.0}, {"method": "vdW-DF-cx", "program": "VASP 6.6.1", "values": {"formation energy": -0.657}, "volume_above_measured_percent": -5.9}, {"method": "vdW-DF2", "program": "VASP 6.6.1", "values": {"formation energy": -0.914}, "volume_above_measured_percent": 17.1}, {"method": "vdW-DF3-opt2", "program": "VASP 6.6.1", "values": {"formation energy": -0.7}, "volume_above_measured_percent": -3.0}, {"method": "BEEF-vdW, with its ensemble's spread", "program": "VASP 6.6.1", "relaxed_again_from": "r²SCAN+rVV10", "uncertainty_of_the_calculation": {"formation energy": 0.12}, "values": {"formation energy": -0.778}}], "meta-GGAs": [{"method": "LAK", "program": "VASP 6.6.1", "values": {"formation energy": -0.928}, "volume_above_measured_percent": 13.4}, {"method": "MS2", "program": "VASP 6.6.1", "values": {"formation energy": -0.579}, "volume_above_measured_percent": -4.2}, {"method": "revTPSS", "program": "VASP 6.6.1", "notes": ["In our tests this functional took one or more elements, which it isn't run on, to energies that seem too low by over 0.1 eV per atom. A compound could do the same."], "values": {"formation energy": -0.623}, "volume_above_measured_percent": -4.9}, {"method": "r²SCAN", "program": "our DFT code", "values": {"formation energy": -0.765, "cohesive energy": 2.63}, "volume_above_measured_percent": -0.4, "vCPU_hours": 0.064, "longest_run": "Our DFT code, r²SCAN relaxation (4 atoms, 64 k-points, 8 steps): 23 s on 4 vCPUs (Intel Xeon)"}, {"method": "r²SCAN", "program": "VASP 6.6.1", "values": {"formation energy": -0.769, "cohesive energy": 2.63}, "volume_above_measured_percent": -0.5}, {"method": "r²SCAN", "program": "ABINIT 10.8.3", "values": {"formation energy": -0.768}, "volume_above_measured_percent": -0.5}, {"method": "r²SCAN+D3", "program": "our DFT code", "values": {"formation energy": -0.75}, "volume_above_measured_percent": -3.8, "vCPU_hours": 0.061, "longest_run": "Our DFT code, r²SCAN+D3 relaxation (4 atoms, 64 k-points, 9 steps): 13 s on 4 vCPUs (AMD EPYC)"}, {"method": "r²SCAN+D4", "program": "our DFT code", "values": {"formation energy": -0.755}, "volume_above_measured_percent": -2.9, "vCPU_hours": 0.068, "longest_run": "Our DFT code, r²SCAN+D4 relaxation (4 atoms, 64 k-points, 8 steps): 24 s on 4 vCPUs (Intel Xeon)"}, {"method": "r²SCAN+rVV10", "program": "our DFT code", "values": {"formation energy": -0.741, "cohesive energy": 2.81}, "volume_above_measured_percent": -4.8, "vCPU_hours": 0.13, "longest_run": "Our DFT code, r²SCAN+rVV10 relaxation (4 atoms, 64 k-points, 9 steps): 51 s on 4 vCPUs (Intel Xeon)"}, {"method": "SCAN", "program": "VASP 6.6.1", "values": {"formation energy": -0.751}, "volume_above_measured_percent": -0.4}], "hybrid functionals": [{"method": "B3LYP", "program": "our DFT code", "caution": "Some of these results are doubtful; see the notes after them.", "values": {"formation energy": -0.911}, "volume_above_measured_percent": 94.5, "vCPU_hours": 3.3, "longest_run": "Our DFT code, B3LYP relaxation (4 atoms, 36 k-points, 29 steps): 5.6 min on 16 vCPUs (Intel Xeon)"}, {"method": "HSE06", "program": "our DFT code", "values": {"formation energy": -0.724}, "volume_above_measured_percent": 3.9, "vCPU_hours": 0.43, "longest_run": "Our DFT code, HSE06 relaxation (4 atoms, 36 k-points, 6 steps): 48 s on 16 vCPUs (AMD EPYC)"}, {"method": "HSE06", "program": "VASP 6.6.1", "values": {"formation energy": -0.734}, "volume_above_measured_percent": 3.3}, {"method": "HSE06+D3", "program": "our DFT code", "values": {"formation energy": -0.681}, "volume_above_measured_percent": -6.2, "vCPU_hours": 0.38, "longest_run": "Our DFT code, r²SCAN+rVV10 relaxation (4 atoms, 64 k-points, 9 steps): 51 s on 4 vCPUs (Intel Xeon)"}, {"method": "HSEsol", "program": "our DFT code", "values": {"formation energy": -0.688}, "volume_above_measured_percent": -5.2, "vCPU_hours": 0.37, "longest_run": "Our DFT code, HSEsol relaxation (4 atoms, 36 k-points, 6 steps): 34 s on 16 vCPUs (AMD EPYC)"}, {"method": "PBE0", "program": "our DFT code", "values": {"formation energy": -0.744}, "volume_above_measured_percent": 3.7, "vCPU_hours": 0.42, "longest_run": "Our DFT code, PBE0 relaxation (4 atoms, 36 k-points, 7 steps): 61 s on 16 vCPUs (AMD EPYC)"}, {"method": "r²SCAN0", "program": "our DFT code", "values": {"formation energy": -0.807}, "volume_above_measured_percent": 1.4, "vCPU_hours": 0.4, "longest_run": "Our DFT code, r²SCAN0 relaxation (4 atoms, 36 k-points, 6 steps): 38 s on 16 vCPUs (AMD EPYC)"}, {"method": "r²SCANh", "program": "our DFT code", "values": {"formation energy": -0.784}, "volume_above_measured_percent": 0.5, "vCPU_hours": 0.43, "longest_run": "Our DFT code, r²SCANh single point with band energies (4 atoms, 144 k-points, bands at 5 k-points): 45 s on 16 vCPUs (Intel Xeon)"}], "the RPA": [{"method": "RPA", "program": "VASP 6.6.1", "structure_from": "r²SCAN+rVV10", "uncertainty_of_the_calculation": {"formation energy": 0.03, "cohesive energy": 0.06}, "notes": ["The RPA's orbitals, r²SCAN's and not PBEsol's, were chosen here partly because they matched measured energies and volumes slightly better, in tests that may have included this crystal."], "values": {"formation energy": -0.78, "cohesive energy": 2.59}}], "quantum Monte Carlo and coupled clusters": [{"method": "AFQMC", "program": "Our DFT code; VASP 6.6.1", "structure_from": "r²SCAN+rVV10", "uncertainty_of_the_calculation": {"cohesive energy": 0.14}, "notes": ["Our DFT code calculated the energy by auxiliary-field quantum Monte Carlo (AFQMC) for the structure that r²SCAN+rVV10 relaxed, in a supercell of 8 atoms at one k-point, with a basis made from PBEsol's orbitals. VASP carried it to the infinite crystal by the random-phase approximation (RPA) on Hartree–Fock orbitals."], "values": {"cohesive energy": 2.82}}, {"method": "diffusion Monte Carlo", "program": "QMCPACK 4.4.0; Quantum ESPRESSO 7.5", "structure_from": "r²SCAN+rVV10", "uncertainty_of_the_calculation": {"cohesive energy": 0.07}, "notes": ["In our tests, compounds of Ga, Ge, In, Sn, Pb and Bi, whose pseudopotentials have the outer d shell in the core, were bound from 0.5 eV too strongly to 1.2 too weakly for each such atom, so the cohesive energy of InBr may be off by up to 0.60 eV per atom, beyond its error.", "Spin–orbit coupling, which is left out, lowers the free atoms by about 0.18 eV per atom, by measured or calculated levels, so the cohesive energy of InBr is too high by up to about that much, here and in a functional alike."], "values": {"cohesive energy": 2.69}}]}, "without_a_value": [{"methods": ["r²SCAN-L in VASP"], "why": "Our set-up doesn't run it."}, {"methods": ["OFR2 in VASP"], "why": "Our set-up doesn't run it."}], "notes_on_the_results": {"notes_on_several_methods": [{"methods": ["BLYP", "revPBE", "RPBE", "B3LYP"], "note": "Its relaxation moved far from the starting structure, so its bonding may differ from the real crystal's."}, {"methods": ["BLYP", "revPBE", "RPBE", "B3LYP"], "note": "Its layers, chains or molecules are all but unbound in this functional, so its volume probably depends on where the relaxation stopped."}, {"methods": ["PBE+D3", "revPBE+D3", "rVV10", "r²SCAN+D3", "r²SCAN+D4", "HSE06+D3"], "note": "Its formation energy is from fcc In (space group Fm-3m, not its usual form) and solid Br₂ (space group Cmce)."}]}}